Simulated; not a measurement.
{"formula": "LuNiC2", "space_group": "Amm2", "property": "relaxed structure and ground state", "method": {"name": "B3LYP", "program": "dft", "in_general": "The crystal is relaxed with density functional theory in a plane-wave PAW code, using B3LYP, a hybrid functional that was fitted to molecules, with a fifth of exact exchange, with spin. DFT starts from a learned potential's guess (PET-MAD or PET-OMat) where that lies near the starting structure, and from the starting structure too where the guess goes far. A few collinear magnetic orders are tried wherever a moment survives, and the relaxation keeps the starting symmetry unless such an order lowers it. All this is at 0 K, for perfectly ordered crystals, without zero-point energy, spin–orbit coupling, a Hubbard U or long-range dispersion forces. Here r²SCAN relaxes each crystal first and searches its magnetic orders. B3LYP then relaxes it again on a coarser k-mesh, and its energy is corrected to the usual mesh by the change that r²SCAN shows between the two. In HSE06, where we tested it, that leaves an error of about 2 meV per atom in an insulator, and up to 20 in a metal. Where both functionals give a crystal no moments and a gap of over 0.15 eV, and r²SCAN shows that the coarser mesh displaces its structure, that is corrected in the same way.", "caveats": ["Elemental Ni's magnetic order and energy are in doubt, since its d orbitals have several states. In our tests in HSE06, a ferromagnet of lower symmetry lay 0.05 eV per atom below the cubic one that was compared."]}, "notes": ["B3LYP began from r²SCAN's result, and ran on a coarser k-mesh. Its energy is corrected to the usual mesh by the change that r²SCAN shows between the two, which in a metal leaves it uncertain by 5 to 20 meV per atom.", "Elemental Ni's magnetic order and energy are in doubt, since its d orbitals have several states. In our tests in HSE06, a ferromagnet of lower symmetry lay 0.05 eV per atom below the cubic one that was compared."], "values": {"volume_Å3_per_atom": 11.88, "density_g_per_cm3": 9.0, "formation_energy_eV_per_atom": -0.353, "band_gap_eV": 0.0, "magnetic_order": "none"}, "structure": {"cell": {"a": 3.53, "b": 4.478, "c": 6.015}, "sites": [["Lu", "2a", 0, 0, 0], ["Ni", "2b", 0.5, 0, 0.3914], ["C", "4e", 0.5, 0.1514, 0.6996]], "relaxed_in": "B3LYP", "starting_structure": "a calculated one from the Materials Project", "before_relaxation": {"space_group": "Amm2", "cell": {"a": 3.448, "b": 4.457, "c": 5.914}, "sites": [["Lu", "2a", 0, 0, 0], ["Ni", "2b", 0.5, 0, 0.3907], ["C", "4e", 0.5, 0.1541, 0.7007]]}}, "notes_on_the_results": {"notes": ["Relaxed LuNiC₂: space group Amm2, 4 atoms in the primitive cell, 11.88 Å³ per atom, 9.00 g/cm³", "Neighbours: Lu has 8 C (4 at 2.62 and 4 at 2.64 Å) and 6 Ni (4 at 2.92 and 2 at 2.94 Å). Ni has 4 C (2 at 1.94 and 2 at 1.97 Å) and 6 Lu (4 at 2.92 and 2 at 2.94 Å). C has 1 C at 1.36 Å, 2 Ni at 1.94 and 1.97 Å and 4 Lu (2 at 2.62 and 2 at 2.64 Å). The shortest Lu–Lu distance is 3.53 Å and Ni–Ni 3.53 Å.", "Formation energy: −0.353 eV per atom, from hcp Lu (space group P6_3/mmc, ferromagnetic in the lowest state that our search found in B3LYP, unlike the real metal), ferromagnetic fcc Ni (space group Fm-3m) and graphite (space group P6_3/mmc).", "Magnetism: no moments. No lower state with moments came from a search in r²SCAN, or from a start with high spins in B3LYP.", "r²SCAN had relaxed the crystal to 11.42 Å³ per atom.", "Band gap (B3LYP): none, so it is a metal."]}, "run_times": {"this_calculation": ["r²SCAN single point, 6 runs (4 atoms): from 7 s (192 k-points, spin-polarised) to 46 s (4,500 k-points) on 4 vCPUs, summing to 97 s.", "r²SCAN relaxation (4 atoms, 900 k-points, 6 steps): 19 s on 4 vCPUs (AMD EPYC).", "r²SCAN relaxation (4 atoms, 4,500 k-points, 5 steps): 17 s on 16 vCPUs (AMD EPYC).", "B3LYP single point, 3 runs (4 atoms, 9×9×9 k-mesh): from 1.9 min to 4.4 min (spin-polarised) on 16 vCPUs, summing to 9.9 min.", "B3LYP relaxation (4 atoms, 9×9×9 k-mesh, 7 steps): 6.7 min on 16 vCPUs (AMD EPYC).", "Together these used 4.6 vCPU-hours."]}}